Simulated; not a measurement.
{"formula": "SrZr3N4", "space_group": "P6_3/mmc", "property": "optical response and colour of a metal", "method": {"name": "r²SCAN", "program": "dft", "known_error": "In our tests on 21 metals, its reflectance near 633 nm missed the measured one by 4 percentage points in the median, but by 19 to 28 in copper, TiN and AuAl₂, and in an earlier test by 38 in VN."}, "notes": ["The spectrum is that of independent particles, without local fields or spin–orbit coupling. The free electrons' damping isn't calculated, but taken as 0.1 eV. The transitions between bands are smeared by 0.1 eV, and their lifetimes, which would smooth peaks and dips, are left out.", "A reflectance is a flat surface's at normal incidence, and the colour is that of its mirror reflection in daylight. They and ε are means over polarisations. The film is free-standing and has that mean ε, and the sunlight is AM1.5G. The sphere is far smaller than the wavelength, and a value for a range is a mean over photon energy. The dip is the lowest clear local minimum from 390 to 750 nm, and its place is only rough.", "The lowest plasmon is taken as the first energy at which ε₁ rises through zero with an ε₂ under 2, or under 5 if that zero is sharp. The strongest peak of energy loss can lie far higher."], "structure": {"cell": {"a": 3.293, "c": 22.457}, "sites": [["Sr", "2c", "1/3", "2/3", 0.25], ["Zr", "2a", 0, 0, 0], ["Zr", "4f", "1/3", "2/3", 0.6184], ["N", "4e", 0, 0, 0.1702], ["N", "4f", "1/3", "2/3", 0.0589]], "relaxed_in": "r²SCAN", "starting_structure": "a calculated one from the Alexandria database"}, "values": {"unscreened_plasma_energy_of_free_electrons_eV": 4.43, "least_unscreened_plasma_energy_over_polarisations_eV": 3.78, "polarisation_of_plasmon_and_onset": "across c", "lowest_plasmon_eV": 2.21, "interband_onset_eV": null, "width_of_clear_window_above_plasmon_eV": 0.32, "reflectance_percent": {"450 nm": 14, "550 nm": 27, "633 nm": 83, "650 nm": 84}, "permittivity_at_633_nm": {"ε1": -5.4, "ε2": 1.9}, "dip_in_reflectance": {"wavelength_nm": 430, "reflectance_percent": 12}, "interband_ε2": {"0.5 eV": 8.8, "0.75 eV": 5.3, "1 eV": 28, "1.25 eV": 18, "1.5 eV": 12, "2 eV": 1.4, "3 eV": 1.8, "5 eV": 5.4}, "plasmonic_quality_−ε1/ε2_at_633_nm": 2.8, "colour_CIELAB": {"L*": 71, "a*": 33, "b*": 46, "C*": 57}, "sunlight_absorbed_by_an_opaque_piece_percent": 41, "daylight_through_a_10_nm_film_percent": 86, "width_of_hyperbolic_range_eV": 0.22, "absorption_of_a_small_sphere_in_water_um2_per_um3": {"400 to 700 nm": 33, "700 to 1350 nm": 7.4}, "mean_interband_ε2_from_800_to_2500_nm": 15}, "ground_state": {"method": "r²SCAN", "program": "dft", "energy_above_hull_meV_per_atom": 7, "magnetic_order": "none"}, "notes_on_the_results": {"notes": ["The free electrons' plasma energy is 4.43 eV (4.7 across c and 3.8 along c). The plasmon is given for light polarised across c, where the crystal conducts best. With the transitions between bands, the lowest plasmon lies at 2.21 eV, where that polarisation's ε₁ rises through zero and ε₂, with the free electrons' part, is 0.56. By axis, the lowest plasmons are: 2.21 eV across c and 2.55 eV (a zero at 0.60 eV is too damped) along c.", "Up to 8 eV, the mean ε₂ of the transitions between bands has local peaks of 27 at 1.0 eV, 2.7 at 2.8 eV and 8.8 at 7.1 eV. For light polarised across c, the ε₂ of the transitions between bands is already over 1 at 0.3 eV, the lowest energy that is looked at, so no onset is given. But it falls under 1 higher up. Counting only energies below 5 eV, it stays there longest from 1.83 eV, and that stretch ends at 2.53 eV. It stays under 1 from the plasmon up to 2.53 eV, which is a clear window of 0.32 eV.", "At 633 nm, by axis, ε is −3.8 + 0.71i across c and −8.5 + 4.3i along c. Depending on the polarisation, it reflects 86% across c and 76% along c, a contrast of 10 points.", "Between 0.5 and 5 eV, a small sphere of it in water absorbs with its most prominent peak at 1.98 eV, where its cross-section for each volume is 209 μm² per μm³ and ε is −3.4 + 0.68i for the polarisation that absorbs most. The sphere's plasmon needs ε₁ near −3.5 and a small ε₂.", "From 0.64 eV to 0.86 eV the crystal is hyperbolic: ε₁ is negative for one polarisation and positive for another, and in both larger in size than ε₂. The loss matters least at 0.72 eV, where ε is −50 + 9.5i across c and 25 + 8.8i along c. Its lower end is set by the positive ε₁, and just beyond it ε is 5.8 + 7.3i along c. Its upper end is set by the positive ε₁, and just beyond it ε is 48 + 51i along c."]}, "run_times": {"this_property": ["r²SCAN single point with independent-particle optics (16 atoms, 338 k-points, 175 bands, k·p interpolation between the k-points): 3.5 min on 4 vCPUs (Intel Xeon)."]}}